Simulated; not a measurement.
{"subject": "Diffusion of one Mn adatom on Cu(111) under 3% of biaxial tension", "series": ["Adatoms on Cu(111) under 3% of biaxial tension, in which the adatom changes", "Mn adatoms on Cu(111), under strain, in which the biaxial strain changes"], "substrate": "The cell has Cu₆₄ and one adatom, in 10.37 × 10.37 Å at 60°, and is 21.7 Å high. It was cut from the fcc crystal (a = 3.561 Å in r²SCAN+rVV10), with close-packed rows along x, and its lowest 32 atoms are held. The clean slab was relaxed in each semilocal method, also from one random shake, which found nothing lower by over 0.02 eV. No other reconstruction was tried, whatever the real face does.", "method": {"r²SCAN+rVV10": "Plane-wave PAW in the DFT code, with a cutoff of 510 eV (the middle of a smooth one), 3 × 3 k-points centred on Γ, Gaussian smearing of 0.15 eV extrapolated to zero, and a dipole correction. Spin is collinear, with a free moment. Each site and saddle is converged to 0.03 eV/Å on DFT's own forces, and each saddle's DFT curvature along its path is negative or nearly zero, unless a doubt says otherwise. Forces had an SCF tolerance of 1e-6 eV an atom, which is looser than the default. Each energy had the default, and the program's search for lower electronic states.", "PBEsol": "Converged in the same way at its own lattice constant (+0.1%), with a cutoff of 420 eV. Its points began at r²SCAN+rVV10's, and it had no search of its own for other sites or paths.", "RPBE": "Converged in the same way at its own lattice constant (+3.2%), with a cutoff of 420 eV. Its points began at r²SCAN+rVV10's, and it had no search of its own for other sites or paths.", "search": "The learned potential PET-OMat-S v1.0.0, corrected to this case's 9 r²SCAN+rVV10 points, proposed the structures. From 6 unlike places it found 2 sites and traced 1 path between sites, and 4 exchanges with one surface atom, of which DFT followed the lowest if it came within about 0.6 eV of the hops. Every energy here is DFT's, but which sites a saddle joins, and the stability of each point in other directions, rest on that corrected potential. An exchange that DFT didn't follow can still end far below the adatom's lowest site.", "left_out": "The energies have no zero-point or thermal part, and no spin–orbit coupling. The cell is neutral, and the surface has no defects but those named."}, "known_errors": ["No measurement on a strained, capped, alloyed or partly covered metal was compared. Against 87 measured barriers on flat faces, mostly of metals, r²SCAN+rVV10's median error is 26% (0.08 eV), more often too high than too low, which misses our mark of 20%. Between cases that share an adatom or a substrate and differ by over 0.1 eV, it has the right order in 169 of 186 pairs, with a mean error of 47% of the mean difference. The measurements have errors too, and those of different laboratories sometimes differ severalfold. On the 67 that all three have, the median errors are 25% in r²SCAN+rVV10, 26% in PBEsol and 19% in RPBE.", "Against 26 measured adsorption energies of metal atoms, nearly all on metals, r²SCAN+rVV10's median error is 26% (0.53 eV; always guessing the measured median gives 15%), and it binds too strongly in 21. That misses our mark of 10%.", "A harder search from other starts, begun on another potential, was made for 24 random cases of this sort. It changed none of 31 barriers by over 0.03 eV, and 2 more had a value in only one of the searches. Rearranged structures are only met by chance, and it met one over 0.1 eV below the usual search's lowest in 1 of those cases. In one its lowest site was 1.6 eV (20%) higher.", "In 15 random cases on flat metals, two more layers with a finer k-mesh and more vacuum changed barriers by a mean of 0.01 eV (2% of their mean size) and at most 0.03 eV, and adsorption energies by a mean of 0.04 eV (1% or less of their mean size) and at most 0.14 eV. In 1 case the larger cell gave no barrier. In one more the two cells' lowest sites were unlike structures, 2.8 eV apart.", "In 11 random cases on flat metals, a wider cell changed barriers by a mean of 0.01 eV (3% of their mean size) and at most 0.07 eV, and adsorption energies by a mean of 0.04 eV (1% of their mean size) and at most 0.11 eV. In one more the two cells' lowest sites were unlike structures, 1.1 eV apart."], "meanings": "An adsorption energy is from the clean slab and the free atom, and is negative where the atom binds. A barrier for hopping is the highest saddle on the lowest route that was found from the adatom's lowest site to a copy of it, less that site's energy. A structure counts as rearranged, and not as a site, if an atom of the slab has left its place, or if the adatom lies over 2 Å below where it would touch the slab from above (by covalent radii).", "energies_eV": {"barrier for hopping, in the easiest direction": {"r²SCAN+rVV10": 0.03, "PBEsol": 0.03, "RPBE": 0.028}, "adsorption energy": {"r²SCAN+rVV10": -2.696, "PBEsol": -2.862, "RPBE": -1.999}}, "agreement_between_methods": ["The barrier for hopping spans 0.002 eV among these 3 methods, or 7% of their mean size.", "The adsorption energy spans 0.863 eV among these 3 methods, or 34% of their mean size.", "They agree on the sign of each energy that more than one of them gives."], "rates_per_second": {"about": "At 25, 100, 250 and 400 °C, for crossing one copy of that saddle from the site that its barrier counts from, by transition-state theory with no tunnelling or recrossing. Every method takes r²SCAN+rVV10's prefactors, which treat the adatom alone, on a held slab, as a quantum harmonic oscillator. The prefactors haven't been checked against measurements, and an error of 0.1 eV in a barrier changes a rate 49-fold at 25 °C and 5.6-fold at 400 °C.", "hopping, in the easiest direction": {"prefactor": "1.6e12, 1.6e12, 1.6e12, 1.6e12 (from vibrations of 2.2, 2.4 and 5.3 THz at the site, and 3.2 and 5.4 THz across the saddle)", "note": "The barrier is under 3 kT from 25 °C in r²SCAN+rVV10, PBEsol and RPBE. The motion is then no longer by separate hops, and the rate is only a scale.", "r²SCAN+rVV10": "5.0e11, 6.3e11, 8.3e11, 9.6e11", "PBEsol": "5.0e11, 6.3e11, 8.3e11, 9.6e11", "RPBE": "5.4e11, 6.7e11, 8.6e11, 9.9e11", "fastest_over_slowest": "1.1, 1.1, 1, 1"}}, "routes_in_r²SCAN+rVV10": {"barrier for hopping, in the easiest direction": "Routes of this height span the whole plane. On the corrected potential one of them has 2 moves, of 1.5 and 1.5 Å, and advances by (-1.3, 2.2) Å."}, "sites_and_saddles_in_r²SCAN+rVV10": {"lowest site": {"place": "an fcc hollow (above no atom of the second layer)", "nearest_neighbours_A": "2 Cu at 2.47, 1 Cu at 2.49", "height_over_the_clean_slab's_outermost_atom_A": 1.94, "most_displaced_atom_of_the_slab": "Cu, by 0.04 Å", "adatom's_Bader_charge_e": 0.55, "adatom's_Hirshfeld_moment_muB": 4.87, "cell's_moment_muB": 5.01, "change_in_the_work_function_eV": -0.69, "atoms_around_the_adatom_A": "Mn 0.00 0.00 0.00; Cu -1.33 -0.73 -1.95; Cu 1.34 -0.73 -1.95; Cu 0.00 1.56 -1.94; Cu 0.00 -2.93 -1.90; Cu -2.57 1.52 -1.90; Cu 2.58 1.52 -1.90; Cu 0.00 -1.46 -3.93"}, "saddle of the hop": {"energy_over_the_lowest_site_eV": 0.03, "place": "a bridge", "nearest_neighbours_A": "2 Cu at 2.41, 2 Cu at 2.86", "height_over_the_clean_slab's_outermost_atom_A": 1.92, "most_displaced_atom_of_the_slab": "Cu, by 0.11 Å", "adatom's_Bader_charge_e": 0.55, "adatom's_Hirshfeld_moment_muB": 4.87, "cell's_moment_muB": 5.01, "change_in_the_work_function_eV": -0.68, "adatom's_rough_share_of_the_motion_along_the_path": 0.99, "atoms_around_the_adatom_A": "Mn 0.00 0.00 0.00; Cu -1.39 0.00 -1.97; Cu 1.39 0.00 -1.97; Cu 0.00 -2.18 -1.85; Cu 0.00 2.18 -1.85; Cu -2.59 2.25 -1.90; Cu -2.60 -2.25 -1.90; Cu 2.60 -2.25 -1.90; Cu 2.60 2.25 -1.90; Cu 0.00 -0.74 -3.92"}, "other site 1": {"energy_over_the_lowest_site_eV": 0.001, "place": "an hcp hollow (above an atom of the second layer)", "nearest_neighbours_A": "2 Cu at 2.47, 1 Cu at 2.48", "height_over_the_clean_slab's_outermost_atom_A": 1.93, "most_displaced_atom_of_the_slab": "Cu, by 0.05 Å", "adatom's_Bader_charge_e": 0.55, "adatom's_Hirshfeld_moment_muB": 4.86, "cell's_moment_muB": 5.01, "change_in_the_work_function_eV": -0.69, "atoms_around_the_adatom_A": "Mn 0.00 0.00 0.00; Cu -1.33 0.77 -1.94; Cu 0.01 -1.54 -1.94; Cu 1.34 0.77 -1.93; Cu -2.56 -1.49 -1.90; Cu 0.01 2.97 -1.90; Cu 2.59 -1.49 -1.90; Cu 0.01 0.00 -3.93"}}, "clean_surface": {"work_function_eV": {"r²SCAN+rVV10": 4.8, "PBEsol": 4.82, "RPBE": 4.47}, "top_layer's_d_band_centre_from_the_Fermi_level_eV": {"r²SCAN+rVV10": {"Cu": -2.52}}}, "free_atom": {"moment_muB": {"r²SCAN+rVV10": 5.0, "PBEsol": 5.0, "RPBE": 5.0}}, "run_times": ["r²SCAN+rVV10 relaxation of a bulk metal in the DFT code (1 atoms): 8 s on 8 vCPUs (AMD EPYC).", "r²SCAN+rVV10 relaxation of a clean slab (64 atoms): 256 s on 16 vCPUs (AMD EPYC).", "search for sites and paths on the learned potential PET-OMat-S v1.0.0 (65 atoms): 107 s on 8 vCPUs (AMD EPYC).", "r²SCAN+rVV10 single points that steer the search in the DFT code, 3 runs (65 atoms): 13 to 24 s each on one H100.", "search for sites and paths on the learned potential PET-OMat-S v1.0.0, corrected to the DFT points so far, 3 runs (65 atoms): 48 to 208 s each on 8 vCPUs (AMD EPYC, Intel Xeon).", "r²SCAN+rVV10 points that settle a minimum, and its search for lower states, in the DFT code, 2 runs (65 atoms): 32 to 36 s each on one H100.", "r²SCAN+rVV10 points that settle a saddle, and its search for lower states, in the DFT code (65 atoms): 40 s on one H100.", "r²SCAN+rVV10 single point of a clean slab, with the search for lower states, in the DFT code (64 atoms): 462 s on 16 vCPUs (AMD EPYC).", "r²SCAN+rVV10 states of a free atom in the DFT code (1 atoms): 39 s on 8 vCPUs (AMD EPYC).", "r²SCAN+rVV10 single points for the adatom's vibrations in the DFT code, 2 runs (65 atoms): 31 to 44 s each on one H100.", "PBEsol relaxation of a bulk metal in the DFT code (1 atoms): 7 s on 8 vCPUs (AMD EPYC).", "PBEsol relaxation of a clean slab, 2 runs (64 atoms): 19 to 200 s each on 16 vCPUs (AMD EPYC).", "PBEsol single point of a clean slab, with the search for lower states, in the DFT code (64 atoms): 229 s on 16 vCPUs (AMD EPYC).", "PBEsol states of a free atom in the DFT code (1 atoms): 10 s on 8 vCPUs (AMD EPYC).", "PBEsol points that settle a minimum, and its search for lower states, in the DFT code, 2 runs (65 atoms): 37 s each on one H100.", "PBEsol points that settle a saddle, and its search for lower states, in the DFT code (65 atoms): 26 s on one H100.", "RPBE relaxation of a bulk metal in the DFT code (1 atoms): 6 s on 8 vCPUs (AMD EPYC).", "RPBE relaxation of a clean slab, 2 runs (64 atoms): 25 to 229 s each on 16 vCPUs (AMD EPYC).", "RPBE single point of a clean slab, with the search for lower states, in the DFT code (64 atoms): 277 s on 16 vCPUs (AMD EPYC).", "RPBE states of a free atom in the DFT code (1 atoms): 13 s on 8 vCPUs (AMD EPYC).", "RPBE points that settle a minimum, and its search for lower states, in the DFT code, 2 runs (65 atoms): 28 to 37 s each on one H100.", "RPBE points that settle a saddle, and its search for lower states, in the DFT code (65 atoms): 33 s on one H100."]}